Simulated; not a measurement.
{"series": "XPS lines: interstitial H beside site 208 in a stack of SiO₂ on Si(001) (model 3), and in stacks of the same bonding, by the stack's biaxial strain", "what_changes": "the stack's biaxial strain. The atom with the hole differs too, as each member says", "about": "These values are gathered from the members' own records, and the series may have further members that aren't given here. A pair of members is compared in the methods that have both. The methods disagree on it if two put it in opposite orders, each by more than any stated margin, and it's otherwise too close to tell if one is within that margin. Signs are counted likewise. A percentage is null where the mean size is within the margin. Agreement between methods doesn't show that they're right.", "quantities": [{"quantity": "the change that the defect makes in an atom's O 1s binding energy, in eV, with the defect in charge +1", "methods_and_checks": ["XPS binding energies by ΔSCF in VASP 6.6.1, with plane waves to 420 eV and PAW potentials, in the screened hybrid HSE06, the meta-GGA r²SCAN and the GGA PBEsol, each self-consistent. A binding energy is the total energy with one core electron taken from one atom, less the ground state's, with the atoms held. The valence electrons relax about the hole. The hole is spherical and has no spin, and the other core electrons are frozen, so there are no multiplets, spin–orbit splittings, satellites or widths. The structures were relaxed beforehand in our DFT code's HSE06. The runs have the one k-point (¼, ¼, ¼). The electron leaves the cell, and the hole's periodic images are removed by this study's own solution of Komsa and Pasquarello's model, with the layers' calculated optical permittivities. That leaves a lone hole at its nearest interface, with the thick layer on each side going on for ever, and with any layer of under 8.5 Å between them as it is. No layer has free carriers. The defect has the lowest form that a search found near its site, from starts that were built by rule or proposed by learned potentials. It's named as it was built, and its bonds show what it became. Only a few of the added and near atoms have a hole. Most near ones were picked for a bond to an added atom or for the largest change of their potential in our DFT code, so they aren't typical. Each charge has the spin that a search for lower electronic states found in our DFT code, and keeps it with the hole. Of the charges that stayed at the defect, those given are up to three that HSE06 has lowest as the Fermi level crosses the gap of Si, with the one at its top, and the neutral one of a bare O vacancy. None under −4 was tried, and those over +4 only for some impurities and added protons. The defect's own images are removed by that model too, with static permittivities, and its cell is lined up with the clean stack at the far atoms. Each binding energy is calculated as a difference from the same line in a gas, and put on an absolute scale by the measured O 1s at 539.9 eV in H₂O (as given in Huang, J. Chem. Theory Comput., 20, 7990, 2024). A shift uses no measured value. The valence edge of Si is its bulk's, at the layer's middle in the clean stack, in each functional's own bands, and a crystal's includes spin–orbit coupling. Its distance from this cell's last filled level is our DFT code's, with r²SCAN's for PBEsol. A measurement from the Fermi level is higher by that level's height over the edge. Against measurements, this study's HSE06 values (r²SCAN's at metals) were off on average by 0.32 eV (28.4%) in 55 shifts of atoms at interfaces or defects (with the right sign in 50 of the 51 of 0.3 eV or more), 0.33 eV (12.1%) in 16 shifts between layers (with the right sign in 16 of the 16 of 0.3 eV or more) and 0.42 eV (42% of a typical shift of 1 eV) in 38 lines counted from another element's or from a metal's Fermi level. Our marks are 25% with nine right signs in ten for each of the first two groups, and 0.5 eV for the third. By those, the first misses. Without GeO₂'s values, whose miss led us to change Ge's PAW file, the first group was 0.29 eV (26.6%) off, and the first misses. 49 more measured values have no calculated one. A measured peak's assignment to a bonding is itself often inferred, and some were measured on another shell, as Ga's and Ge's 3d. Of the shifts in the first two groups, O's 12 were 0.50 eV (32.1%) off. As a test of the frozen core, HSE06's shifts between gas molecules were set against all-electron ΔSCF in PySCF: O 1s was, on average over 15 shifts, 0.02 eV (1%) off. Each value is one atom's, in one small model, and atoms of one bonding differ by a few tenths of an eV in a glass. The core is frozen but for the hole."], "members": [{"member": "+1.5%: interstitial H, 0.4 Å into the amorphous SiO₂ from interface 1: O107, 2.6 Å from the defect's centre, with bonds to three Si", "note": "With the defect in charge +1, 4 bonds beyond the defect's own atoms have formed or broken, so the changes include a rearrangement of the stack.", "HSE06": 2.08, "r²SCAN": 2.01, "PBEsol": 1.83}, {"member": "-1.5%: interstitial H, 0.5 Å into the amorphous SiO₂ from interface 1: O107, 2.6 Å from the defect's centre, with bonds to three Si", "note": "With the defect in charge +1, 4 bonds beyond the defect's own atoms have formed or broken, so the changes include a rearrangement of the stack.", "HSE06": 2.24, "r²SCAN": 2.2, "PBEsol": 2.0}, {"member": "0%: interstitial H, 0.5 Å into the amorphous SiO₂ from interface 1: O107, 2.6 Å from the defect's centre, with bonds to three Si", "note": "With the defect in charge +1, 4 bonds beyond the defect's own atoms have formed or broken, so the changes include a rearrangement of the stack.", "HSE06": 2.18, "r²SCAN": 2.13, "PBEsol": 1.94}], "agreement": {"margin": 0.1, "all methods": {"on_each_member's_sign": {"agree": 3, "disagree": 0}, "on_each_pair's_order": {"agree": 1, "disagree": 0, "too_close_to_tell": 2}}, "r²SCAN against HSE06": {"on_each_member's_sign": {"agree": 3, "disagree": 0}, "on_each_pair's_order": {"agree": 1, "disagree": 0, "too_close_to_tell": 2}, "mean_difference": -0.0533, "mean_absolute_difference_as_percent_of_the_mean_size": 2.5, "mean_absolute_difference_in_changes_between_members_as_percent_of_their_mean_size": 18.8}, "PBEsol against HSE06": {"on_each_member's_sign": {"agree": 3, "disagree": 0}, "on_each_pair's_order": {"agree": 1, "disagree": 0, "too_close_to_tell": 2}, "mean_difference": -0.243, "mean_absolute_difference_as_percent_of_the_mean_size": 11.2, "mean_absolute_difference_in_changes_between_members_as_percent_of_their_mean_size": 6.2}}}, {"quantity": "the change that the defect makes in an atom's Si 2p binding energy, in eV, with the defect in charge +1", "methods_and_checks": ["XPS binding energies by ΔSCF in VASP 6.6.1, with plane waves to 420 eV and PAW potentials, in the screened hybrid HSE06, the meta-GGA r²SCAN and the GGA PBEsol, each self-consistent. A binding energy is the total energy with one core electron taken from one atom, less the ground state's, with the atoms held. The valence electrons relax about the hole. The hole is spherical and has no spin, and the other core electrons are frozen, so there are no multiplets, spin–orbit splittings, satellites or widths. The structures were relaxed beforehand in our DFT code's HSE06. The runs have the one k-point (¼, ¼, ¼). The electron leaves the cell, and the hole's periodic images are removed by this study's own solution of Komsa and Pasquarello's model, with the layers' calculated optical permittivities. That leaves a lone hole at its nearest interface, with the thick layer on each side going on for ever, and with any layer of under 8.5 Å between them as it is. No layer has free carriers. The defect has the lowest form that a search found near its site, from starts that were built by rule or proposed by learned potentials. It's named as it was built, and its bonds show what it became. Only a few of the added and near atoms have a hole. Most near ones were picked for a bond to an added atom or for the largest change of their potential in our DFT code, so they aren't typical. Each charge has the spin that a search for lower electronic states found in our DFT code, and keeps it with the hole. Of the charges that stayed at the defect, those given are up to three that HSE06 has lowest as the Fermi level crosses the gap of Si, with the one at its top, and the neutral one of a bare O vacancy. None under −4 was tried, and those over +4 only for some impurities and added protons. The defect's own images are removed by that model too, with static permittivities, and its cell is lined up with the clean stack at the far atoms. Each binding energy is calculated as a difference from the same line in a gas, and put on an absolute scale by the measured Si 2p at 107.3 eV in SiH₄ (as given in Ozaki, arXiv:1607.05544, 2016). A shift uses no measured value. The valence edge of Si is its bulk's, at the layer's middle in the clean stack, in each functional's own bands, and a crystal's includes spin–orbit coupling. Its distance from this cell's last filled level is our DFT code's, with r²SCAN's for PBEsol. A measurement from the Fermi level is higher by that level's height over the edge. Against measurements, this study's HSE06 values (r²SCAN's at metals) were off on average by 0.32 eV (28.4%) in 55 shifts of atoms at interfaces or defects (with the right sign in 50 of the 51 of 0.3 eV or more), 0.33 eV (12.1%) in 16 shifts between layers (with the right sign in 16 of the 16 of 0.3 eV or more) and 0.42 eV (42% of a typical shift of 1 eV) in 38 lines counted from another element's or from a metal's Fermi level. Our marks are 25% with nine right signs in ten for each of the first two groups, and 0.5 eV for the third. By those, the first misses. Without GeO₂'s values, whose miss led us to change Ge's PAW file, the first group was 0.29 eV (26.6%) off, and the first misses. 49 more measured values have no calculated one. A measured peak's assignment to a bonding is itself often inferred, and some were measured on another shell, as Ga's and Ge's 3d. Of the shifts in the first two groups, Si's 36 were 0.20 eV (10.8%) off. As a test of the frozen core, HSE06's shifts between gas molecules were set against all-electron ΔSCF in PySCF: Si 2p was, on average over 5 shifts, 0.26 eV (12%) too large. Each value is one atom's, in one small model, and atoms of one bonding differ by a few tenths of an eV in a glass. The core is frozen but for the hole."], "members": [{"member": "+1.5%: interstitial H, 0.4 Å into the amorphous SiO₂ from interface 1: Si97, bonded to the added H, with bonds to two O, one H and one Si", "note": "With the defect in charge +1, 4 bonds beyond the defect's own atoms have formed or broken, so the changes include a rearrangement of the stack.", "HSE06": 0.61, "r²SCAN": 0.56, "PBEsol": 0.47}, {"member": "-1.5%: interstitial H, 0.5 Å into the amorphous SiO₂ from interface 1: Si97, bonded to the added H, with bonds to two O, one H and one Si", "note": "With the defect in charge +1, 4 bonds beyond the defect's own atoms have formed or broken, so the changes include a rearrangement of the stack.", "HSE06": 0.69, "r²SCAN": 0.64, "PBEsol": 0.56}, {"member": "0%: interstitial H, 0.5 Å into the amorphous SiO₂ from interface 1: Si97, bonded to the added H, with bonds to two O, one H and one Si", "note": "With the defect in charge +1, 4 bonds beyond the defect's own atoms have formed or broken, so the changes include a rearrangement of the stack.", "HSE06": 0.65, "r²SCAN": 0.6, "PBEsol": 0.5}], "agreement": {"margin": 0.1, "all methods": {"on_each_member's_sign": {"agree": 3, "disagree": 0}, "on_each_pair's_order": {"agree": 0, "disagree": 0, "too_close_to_tell": 3}}, "r²SCAN against HSE06": {"on_each_member's_sign": {"agree": 3, "disagree": 0}, "on_each_pair's_order": {"agree": 0, "disagree": 0, "too_close_to_tell": 3}, "mean_difference": -0.05, "mean_absolute_difference_as_percent_of_the_mean_size": 7.7, "mean_absolute_difference_in_changes_between_members_as_percent_of_their_mean_size": null}, "PBEsol against HSE06": {"on_each_member's_sign": {"agree": 3, "disagree": 0}, "on_each_pair's_order": {"agree": 0, "disagree": 0, "too_close_to_tell": 3}, "mean_difference": -0.14, "mean_absolute_difference_as_percent_of_the_mean_size": 21.5, "mean_absolute_difference_in_changes_between_members_as_percent_of_their_mean_size": null}}}, {"quantity": "the change that the defect makes in an atom's O 1s binding energy, in eV, with the defect in charge 0", "methods_and_checks": ["XPS binding energies by ΔSCF in VASP 6.6.1, with plane waves to 420 eV and PAW potentials, in the screened hybrid HSE06, the meta-GGA r²SCAN and the GGA PBEsol, each self-consistent. A binding energy is the total energy with one core electron taken from one atom, less the ground state's, with the atoms held. The valence electrons relax about the hole. The hole is spherical and has no spin, and the other core electrons are frozen, so there are no multiplets, spin–orbit splittings, satellites or widths. The structures were relaxed beforehand in our DFT code's HSE06. The runs have the one k-point (¼, ¼, ¼). The electron leaves the cell, and the hole's periodic images are removed by this study's own solution of Komsa and Pasquarello's model, with the layers' calculated optical permittivities. That leaves a lone hole at its nearest interface, with the thick layer on each side going on for ever, and with any layer of under 8.5 Å between them as it is. No layer has free carriers. The defect has the lowest form that a search found near its site, from starts that were built by rule or proposed by learned potentials. It's named as it was built, and its bonds show what it became. Only a few of the added and near atoms have a hole. Most near ones were picked for a bond to an added atom or for the largest change of their potential in our DFT code, so they aren't typical. Each charge has the spin that a search for lower electronic states found in our DFT code, and keeps it with the hole. Of the charges that stayed at the defect, those given are up to three that HSE06 has lowest as the Fermi level crosses the gap of Si, with the one at its top, and the neutral one of a bare O vacancy. None under −4 was tried, and those over +4 only for some impurities and added protons. The defect's own images are removed by that model too, with static permittivities, and its cell is lined up with the clean stack at the far atoms. Each binding energy is calculated as a difference from the same line in a gas, and put on an absolute scale by the measured O 1s at 539.9 eV in H₂O (as given in Huang, J. Chem. Theory Comput., 20, 7990, 2024). A shift uses no measured value. The valence edge of Si is its bulk's, at the layer's middle in the clean stack, in each functional's own bands, and a crystal's includes spin–orbit coupling. Its distance from this cell's last filled level is our DFT code's, with r²SCAN's for PBEsol. A measurement from the Fermi level is higher by that level's height over the edge. Against measurements, this study's HSE06 values (r²SCAN's at metals) were off on average by 0.32 eV (28.4%) in 55 shifts of atoms at interfaces or defects (with the right sign in 50 of the 51 of 0.3 eV or more), 0.33 eV (12.1%) in 16 shifts between layers (with the right sign in 16 of the 16 of 0.3 eV or more) and 0.42 eV (42% of a typical shift of 1 eV) in 38 lines counted from another element's or from a metal's Fermi level. Our marks are 25% with nine right signs in ten for each of the first two groups, and 0.5 eV for the third. By those, the first misses. Without GeO₂'s values, whose miss led us to change Ge's PAW file, the first group was 0.29 eV (26.6%) off, and the first misses. 49 more measured values have no calculated one. A measured peak's assignment to a bonding is itself often inferred, and some were measured on another shell, as Ga's and Ge's 3d. Of the shifts in the first two groups, O's 12 were 0.50 eV (32.1%) off. As a test of the frozen core, HSE06's shifts between gas molecules were set against all-electron ΔSCF in PySCF: O 1s was, on average over 15 shifts, 0.02 eV (1%) off. Each value is one atom's, in one small model, and atoms of one bonding differ by a few tenths of an eV in a glass. The core is frozen but for the hole."], "members": [{"member": "+1.5%: interstitial H, 0.6 Å into the amorphous SiO₂ from interface 1: O107, 2.5 Å from the defect's centre, with bonds to two Si", "note": "With the defect in charge 0, 5 bonds beyond the defect's own atoms have formed or broken, so the changes include a rearrangement of the stack.", "HSE06": 0.28, "r²SCAN": 0.28, "PBEsol": 0.27}, {"member": "-1.5%: interstitial H, 0.7 Å into the amorphous SiO₂ from interface 1: O107, 2.5 Å from the defect's centre, with bonds to two Si", "note": "With the defect in charge 0, 5 bonds beyond the defect's own atoms have formed or broken, so the changes include a rearrangement of the stack.", "HSE06": 0.32, "r²SCAN": 0.33, "PBEsol": 0.32}, {"member": "0%: interstitial H, 0.6 Å into the amorphous SiO₂ from interface 1: O107, 2.5 Å from the defect's centre, with bonds to two Si", "note": "With the defect in charge 0, 5 bonds beyond the defect's own atoms have formed or broken, so the changes include a rearrangement of the stack.", "HSE06": 0.29, "r²SCAN": 0.3, "PBEsol": 0.29}], "agreement": {"margin": 0.1, "all methods": {"on_each_member's_sign": {"agree": 3, "disagree": 0}, "on_each_pair's_order": {"agree": 0, "disagree": 0, "too_close_to_tell": 3}}, "r²SCAN against HSE06": {"on_each_member's_sign": {"agree": 3, "disagree": 0}, "on_each_pair's_order": {"agree": 0, "disagree": 0, "too_close_to_tell": 3}, "mean_difference": 0.00667, "mean_absolute_difference_as_percent_of_the_mean_size": 2.2, "mean_absolute_difference_in_changes_between_members_as_percent_of_their_mean_size": null}, "PBEsol against HSE06": {"on_each_member's_sign": {"agree": 3, "disagree": 0}, "on_each_pair's_order": {"agree": 0, "disagree": 0, "too_close_to_tell": 3}, "mean_difference": -0.00333, "mean_absolute_difference_as_percent_of_the_mean_size": 1.1, "mean_absolute_difference_in_changes_between_members_as_percent_of_their_mean_size": null}}}, {"quantity": "the change that the defect makes in an atom's Si 2p binding energy, in eV, with the defect in charge 0", "methods_and_checks": ["XPS binding energies by ΔSCF in VASP 6.6.1, with plane waves to 420 eV and PAW potentials, in the screened hybrid HSE06, the meta-GGA r²SCAN and the GGA PBEsol, each self-consistent. A binding energy is the total energy with one core electron taken from one atom, less the ground state's, with the atoms held. The valence electrons relax about the hole. The hole is spherical and has no spin, and the other core electrons are frozen, so there are no multiplets, spin–orbit splittings, satellites or widths. The structures were relaxed beforehand in our DFT code's HSE06. The runs have the one k-point (¼, ¼, ¼). The electron leaves the cell, and the hole's periodic images are removed by this study's own solution of Komsa and Pasquarello's model, with the layers' calculated optical permittivities. That leaves a lone hole at its nearest interface, with the thick layer on each side going on for ever, and with any layer of under 8.5 Å between them as it is. No layer has free carriers. The defect has the lowest form that a search found near its site, from starts that were built by rule or proposed by learned potentials. It's named as it was built, and its bonds show what it became. Only a few of the added and near atoms have a hole. Most near ones were picked for a bond to an added atom or for the largest change of their potential in our DFT code, so they aren't typical. Each charge has the spin that a search for lower electronic states found in our DFT code, and keeps it with the hole. Of the charges that stayed at the defect, those given are up to three that HSE06 has lowest as the Fermi level crosses the gap of Si, with the one at its top, and the neutral one of a bare O vacancy. None under −4 was tried, and those over +4 only for some impurities and added protons. The defect's own images are removed by that model too, with static permittivities, and its cell is lined up with the clean stack at the far atoms. Each binding energy is calculated as a difference from the same line in a gas, and put on an absolute scale by the measured Si 2p at 107.3 eV in SiH₄ (as given in Ozaki, arXiv:1607.05544, 2016). A shift uses no measured value. The valence edge of Si is its bulk's, at the layer's middle in the clean stack, in each functional's own bands, and a crystal's includes spin–orbit coupling. Its distance from this cell's last filled level is our DFT code's, with r²SCAN's for PBEsol. A measurement from the Fermi level is higher by that level's height over the edge. Against measurements, this study's HSE06 values (r²SCAN's at metals) were off on average by 0.32 eV (28.4%) in 55 shifts of atoms at interfaces or defects (with the right sign in 50 of the 51 of 0.3 eV or more), 0.33 eV (12.1%) in 16 shifts between layers (with the right sign in 16 of the 16 of 0.3 eV or more) and 0.42 eV (42% of a typical shift of 1 eV) in 38 lines counted from another element's or from a metal's Fermi level. Our marks are 25% with nine right signs in ten for each of the first two groups, and 0.5 eV for the third. By those, the first misses. Without GeO₂'s values, whose miss led us to change Ge's PAW file, the first group was 0.29 eV (26.6%) off, and the first misses. 49 more measured values have no calculated one. A measured peak's assignment to a bonding is itself often inferred, and some were measured on another shell, as Ga's and Ge's 3d. Of the shifts in the first two groups, Si's 36 were 0.20 eV (10.8%) off. As a test of the frozen core, HSE06's shifts between gas molecules were set against all-electron ΔSCF in PySCF: Si 2p was, on average over 5 shifts, 0.26 eV (12%) too large. Each value is one atom's, in one small model, and atoms of one bonding differ by a few tenths of an eV in a glass. The core is frozen but for the hole."], "members": [{"member": "+1.5%: interstitial H, 0.6 Å into the amorphous SiO₂ from interface 1: Si97, bonded to the added H, with bonds to two O, one H and one Si", "note": "With the defect in charge 0, 5 bonds beyond the defect's own atoms have formed or broken, so the changes include a rearrangement of the stack.", "HSE06": -0.3, "r²SCAN": -0.31, "PBEsol": -0.29}, {"member": "-1.5%: interstitial H, 0.7 Å into the amorphous SiO₂ from interface 1: Si97, bonded to the added H, with bonds to two O, one H and one Si", "note": "With the defect in charge 0, 5 bonds beyond the defect's own atoms have formed or broken, so the changes include a rearrangement of the stack.", "HSE06": -0.22, "r²SCAN": -0.22, "PBEsol": -0.21}, {"member": "0%: interstitial H, 0.6 Å into the amorphous SiO₂ from interface 1: Si97, bonded to the added H, with bonds to two O, one H and one Si", "note": "With the defect in charge 0, 5 bonds beyond the defect's own atoms have formed or broken, so the changes include a rearrangement of the stack.", "HSE06": -0.27, "r²SCAN": -0.27, "PBEsol": -0.26}], "agreement": {"margin": 0.1, "all methods": {"on_each_member's_sign": {"agree": 3, "disagree": 0}, "on_each_pair's_order": {"agree": 0, "disagree": 0, "too_close_to_tell": 3}}, "r²SCAN against HSE06": {"on_each_member's_sign": {"agree": 3, "disagree": 0}, "on_each_pair's_order": {"agree": 0, "disagree": 0, "too_close_to_tell": 3}, "mean_difference": -0.00333, "mean_absolute_difference_as_percent_of_the_mean_size": 1.3, "mean_absolute_difference_in_changes_between_members_as_percent_of_their_mean_size": null}, "PBEsol against HSE06": {"on_each_member's_sign": {"agree": 3, "disagree": 0}, "on_each_pair's_order": {"agree": 0, "disagree": 0, "too_close_to_tell": 3}, "mean_difference": 0.01, "mean_absolute_difference_as_percent_of_the_mean_size": 3.8, "mean_absolute_difference_in_changes_between_members_as_percent_of_their_mean_size": null}}}]}